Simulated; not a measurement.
{"formula": "La2ScCrS6", "space_group": "P2_1/c", "property": "electronic permittivity and Born charges", "method": {"name": "HSE06 perturbation theory, with the ions held, on the structure from r²SCAN, in its magnetic order", "program": "dft", "known_error": "In our tests of HSE06 on 15 magnetic insulators, beside four in which it gave no value or didn't finish, the electronic permittivity was typically 6% from the measured one, and no crystal's mean error was much over 10%, except in two compounds of Eu, whose values were 20 and 51% too high."}, "notes": ["The indices and the reflectance, at normal incidence, hold well below the gap and above the vibrations, and the polarisability is by Clausius and Mossotti's relation. A single permittivity is a mean over directions, and the single index and the reflectance follow from the mean electronic permittivity. The principal indices are listed lowest first, and the birefringence is their spread.", "Tensors have x along a and y in the plane of a and b, and a Born tensor is that of the atom at its site's listed position, with a row for each direction of the field. An element's sites are numbered in the structure's order.", "The structure's stability wasn't tested in HSE06.", "The remaining notes are on the crystal's structure and ground state.", "r²SCAN can choose the wrong magnetic order, or give one to a crystal that really has none."], "caution": "Some of these results are doubtful; see the notes after them.", "structure": {"cell": {"a": 6.489, "b": 7.056, "c": 11.411, "beta": 124.03}, "sites": [["La", "4e", 0.2829, 0.0917, 0.7513], ["Sc", "2a", 0, 0, 0], ["Cr", "2d", 0.5, 0, 0.5], ["S", "4e", 0.1537, 0.021, 0.2576], ["S", "4e", 0.2425, 0.6856, 0.0504], ["S", "4e", 0.3735, 0.199, 0.0516]], "relaxed_in": "r²SCAN", "starting_structure": "a calculated one from the Alexandria database"}, "values": {"electronic_permittivity": 7.35, "refractive_index": 2.71, "principal_refractive_indices": [2.675, 2.712, 2.747], "birefringence": 0.072, "reflectance_below_the_gap": 0.213, "electronic_polarisability_Å3_per_formula_unit": 35.1, "electronic_permittivity_tensor": [[7.16, 0, -0.01], [0, 7.55, 0], [-0.01, 0, 7.35]], "born_charges_e": [{"site": "La", "mean": 4.17, "tensor": [[4.23, -0.28, -0.08], [-0.16, 4.24, 0.11], [-0.03, 0.14, 4.05]]}, {"site": "Sc", "mean": 4.46, "tensor": [[4.06, -0.61, 0.59], [0.33, 4.76, 0.17], [-0.41, 0.1, 4.55]]}, {"site": "Cr", "mean": 2.98, "tensor": [[2.68, -0.27, -0.14], [0.03, 3.26, -0.02], [0.21, 0.1, 3.0]]}, {"site": "S1", "mean": -2.64, "tensor": [[-2.4, -0.36, -0.11], [-0.54, -1.94, 0.01], [0.03, -0.06, -3.56]]}, {"site": "S2", "mean": -2.62, "tensor": [[-2.62, 0.67, -0.3], [0.69, -3.13, 0.16], [-0.2, 0.17, -2.11]]}, {"site": "S3", "mean": -2.64, "tensor": [[-2.57, -0.59, 0.26], [-0.75, -3.18, 0.16], [0.31, 0.13, -2.15]]}]}, "ground_state": {"method": "r²SCAN", "program": "dft", "energy_above_hull_meV_per_atom": 13, "magnetic_order": "antiferromagnetic"}, "notes_on_the_results": {"notes": ["Those differ slightly, which adds to the error of any difference between the runs, and can by itself fail a check.", "The field's first k-mesh was too coarse, so HSE06's response is from a finer one.", "Where the gap without exact exchange is narrow or closed, as it is here, HSE06's electronic permittivity can be far off.", "The remaining notes are on the crystal's structure and ground state.", "Without a U, the gap in r²SCAN of a compound with moments on an open d shell can be several times too narrow."]}, "run_times": {"this_property": ["HSE06 single point (20 atoms, 24 k-points, spin-polarised): 59 s on 16 vCPUs (AMD EPYC).", "HSE06 DFPT permittivity and Born charges with their ground state (20 atoms, 24 k-points, spin-polarised): 52 min on 32 vCPUs (Intel Xeon).", "PBEsol+U single point (20 atoms, 24 k-points, spin-polarised): 20 s on 4 vCPUs (AMD EPYC).", "PBEsol+U single point (20 atoms, 96 k-points, spin-polarised): 32 s on 16 vCPUs (Intel Xeon).", "PBEsol+U single point with band energies, 2 runs (20 atoms, 96 k-points, spin-polarised): 31 s (bands at 51 k-points) and 57 s (bands at 202 k-points) on 16 vCPUs (AMD EPYC).", "HSE06 DFPT permittivity and Born charges with their ground state (20 atoms, 72 k-points, further k-points of its own for the field's response, spin-polarised): 95 min on 32 vCPUs (Intel Xeon).", "Together these used 79 vCPU-hours."]}}